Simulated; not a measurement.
{"formula": "Zr3Ni2CuAl3", "space_group": "P-62m", "property": "orbital make-up of the electronic states", "method": {"name": "r²SCAN, with Löwdin's projections of the states", "program": "our DFT code", "known_error": "In our tests on 61 crystals, our DFT code and VASP agreed within 0.05 eV on a centre and 1 point on a share nine times in ten, but another choice of orbitals often changes a share by 10 to 60% of itself, and typically moves a centre by 0.1 eV, or by 0.3 for an early metal's d and 0.7 for a metal's p."}, "notes": ["Our DFT code projects the states on free atoms' orbitals, made orthogonal by Löwdin's method, and our own script averages over energy, so counts and shares are approximate.", "A shell's centre is the mean energy of the middle 80% of its filled states, over all its element's atoms, and its marks are the means around their 10% and 90% points. Its count includes its share of the bonds, so a formally empty shell has one too.", "Energies are from the Fermi level, and states are counted down to −12 eV, or −17 for Zr 4d and Al 3p. A shell may have gaps between its marks, so its centre is a mean and needn't be a level. Weight in a distant band can pull a mark far out, and the centre too.", "Densities of states are of both spins, and are converged to about 5%, except beside narrow peaks and in dips. Those at the Fermi level are averaged over about 0.1 eV, so beside a steep edge they take in its tail.", "The rest of the states lies in shells that aren't named, such as most elements' outer s, or in no orbital, as between the atoms. Most metals' empty p shells aren't projected on, so their neighbours' counts and shares take in part of that weight."], "structure": {"cell": {"a": 6.831, "c": 3.582}, "sites": [["Zr", "3f", 0.4117, 0, 0], ["Ni", "2d", "1/3", "2/3", 0.5], ["Cu", "1a", 0, 0, 0], ["Al", "3g", 0.7501, 0, 0.5]], "relaxed_in": "r²SCAN", "starting_structure": "a calculated one from the Open Quantum Materials Database"}, "values": {"filled_shells": {"Zr 4d": {"electrons_per_atom": 3.1, "centre_eV": -2.42, "lower_mark_eV": -5.1, "upper_mark_eV": -0.5}, "Ni 3d": {"electrons_per_atom": 8.8, "centre_eV": -2.42, "lower_mark_eV": -3.3, "upper_mark_eV": -1.3}, "Cu 3d": {"electrons_per_atom": 9.7, "centre_eV": -4.31, "lower_mark_eV": -5.1, "upper_mark_eV": -3.3}, "Al 3p": {"electrons_per_atom": 2.5, "centre_eV": -3.1, "lower_mark_eV": -6.5, "upper_mark_eV": -0.8}}, "states_at_the_fermi_level_per_eV_per_atom": 0.46, "mean_states_per_eV_per_atom_in_ranges_from_the_fermi_level": {"−1.5 to 0 eV": 0.6, "−0.3 to 0 eV": 0.42, "0 to 0.3 eV": 0.54, "0 to 1.5 eV": 0.68}, "shares_at_the_fermi_level_percent": {"Zr 4d": 51, "Ni 3d": 20, "Al 3p": 15, "Cu 3d": 2, "the rest": 12}, "states_at_the_fermi_level_per_eV_per_atom_of_its_element": {"Zr 4d": 0.71, "Ni 3d": 0.42, "Cu 3d": 0.079, "Al 3p": 0.2}}, "ground_state": {"method": "r²SCAN", "program": "our DFT code", "energy_above_hull_meV_per_atom": 36, "magnetic_order": "none"}, "notes_on_the_results": {"notes": ["Within 1.5 eV of the Fermi level the density of states, per eV and atom and averaged over about 0.1 eV, is highest (1.00) at +0.50 eV. It stays above half of that from +0.08 to +0.93 eV. Within 1.5 eV of the Fermi level it is lowest (0.39) at the upper end of that range."]}, "run_times": {"this_property": ["Our DFT code, r²SCAN single point with density of states (9 atoms, 360 k-points, 2,178-point k-mesh for the density of states): 71 s on 4 vCPUs (AMD EPYC)."]}}